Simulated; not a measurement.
{"formula": "BaHo2CuO5", "space_group": "Pnma", "property": "the electronic and static permittivities, Born charges and optical vibrations at Γ", "method": {"name": "the dielectric response, starting from the crystal as relaxed in revPBE+D3", "program": "Our DFT code and perhaps", "run_in": "revPBE+D3", "as_run": ["Our DFT code calculated the response to a field by perturbation theory in revPBE+D3, for the relaxed crystal, in its magnetic order and averaged over that order's domains."], "by_quantity": ["birefringence: revPBE+D3, of the electrons alone, at long wavelengths; in size", "refractive index: revPBE+D3, of the electrons alone, at long wavelengths"], "in_general": "Perturbation theory gives the electronic permittivity and, except in most magnets, the Born charges. Where it can't take the ground state's functional, another stands in. Harmonic vibrations give the ions' part. Against measurements, r²SCAN's electronic permittivity was typically 5% off (HSE06's 2%), at worst 31% high or 66% low, and the top frequency 3%. Across 120 crystals, r²SCAN's static permittivity was typically 4% off below 20, and 21% above. Our DFT code gives the electrons' response and force constants. A repeat uses VASP. Our own scripts take slopes where runs give only forces or Berry phases, impose symmetry and sum rules, find the modes, and apply Gonze and Lee's formulas.", "caveats": ["In our tests r²SCAN's ε∞ was 7% above measurement in GaAs, but 29% in Cu₂O, whose band edge has d states.", "Our PAW files hold the 4f electrons of Ho in the core, as those of a trivalent ion, so its 4f moments and levels are left out unless a method treats that shell by name."]}, "caution": "Some of these results are doubtful; see the notes after them.", "structure": {"cell": {"a": 12.119, "b": 5.646, "c": 7.12}, "sites": [["Ba", "4c", 0.0948, 0.25, 0.0704], ["Ho", "4c", 0.2122, 0.25, 0.6153], ["Ho", "4c", 0.4259, 0.25, 0.8973], ["Cu", "4c", 0.3388, 0.25, 0.2831], ["O", "4c", 0.4005, 0.25, 0.5824], ["O", "8d", 0.0669, 0.5053, 0.6639], ["O", "8d", 0.2269, 0.003, 0.3569]], "relaxed_in": "revPBE+D3", "starting_structure": "a measured one from the Crystallography Open Database"}, "values": {"electronic_permittivity": 6.38, "static_permittivity": null, "refractive_index": 2.525, "birefringence": 0.5, "lowest_optical_vibration_at_Γ_in_cm⁻¹": null, "highest_vibration_at_Γ_without_the_longitudinal_shift_in_cm⁻¹": null, "highest_vibration_at_Γ_with_the_longitudinal_shift_in_cm⁻¹": null}, "notes_on_the_results": {"notes": ["Our DFT code calculated the response to a field by perturbation theory in revPBE+D3, for the relaxed crystal, in its magnetic order and averaged over that order's domains.", "Electronic permittivity ε∞, with the ions held: 7.02 along a, 7.28 along b and 4.83 along c, with a mean of 6.38. Well below the gap and above the vibrations, the mean gives a refractive index of 2.525, and the birefringence is 0.500. In revPBE+D3, whose gaps are usually too narrow, the least direct gap is only 0.89 eV, so the index and the figures that follow from it may be too large. In our tests r²SCAN's ε∞ was 7% above measurement in GaAs, but 29% in Cu₂O, whose band edge has d states.", "Born charges in e, as means over directions, with their range over an element's sites: Ba +2.85, Ho +3.69 to +4.18, Cu +1.51, O −2.64 to −2.38.", "The run for the vibrations at Γ was stopped at our time limit, so neither they nor the static permittivity are given."], "on_the_method": {"caveats": ["In revPBE+D3, whose gaps are usually too narrow, the least direct gap is only 0.89 eV, so the index and the figures that follow from it may be too large."]}}, "run_times": {"this_calculation": ["Our DFT code, revPBE+D3 DFPT Γ-point phonons, permittivity and Born charges with their ground state, unfinished (72 atoms, 32 k-points, spin-polarised): 15 h on 32 vCPUs (Intel Xeon).", "Our DFT code, revPBE+D3 DFPT permittivity and Born charges with their ground state (72 atoms, 32 k-points, 144-point k-mesh for the field's response in a reduced basis, spin-polarised): 38 min on 32 vCPUs (AMD EPYC).", "Together these used 500 vCPU-hours."]}}